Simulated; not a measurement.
{"formula": "MgPdF6", "space_group": "P-31c", "property": "large polarons", "method": {"name": "r²SCAN, by Fröhlich's model and Feynman's solution of it, from the band masses, the Born charges and the vibrations at Γ", "program": "dft", "known_error": "In our tests on six simple semiconductors and halides, the electrons' coupling lay within 20% of the value that follows from measurements in five (listed by Devreese, arXiv:cond-mat/0004497) and was half of it in CuCl (whose measured phonon we took from memory), and holes, edges of d or f bands and compounds of Pb, Bi or Po weren't tested."}, "notes": ["Masses are in electron masses, at the polar phonons' energy from each band edge, and α is the Fröhlich coupling. The model leaves out short-range forces, which can trap a carrier whatever its α.", "Here k is in the reciprocal vectors of the cell that is given.", "The remaining notes are on the crystal's structure and ground state.", "In our tests on compounds of Rh, Ir, Pd, Pt or Au with oxygen or a halogen, the gap in r²SCAN was typically 30 to 50% narrower than HSE06's, which may itself be too wide."], "caution": "The crystal's structure or ground state is in some doubt; see the notes after the results.", "values": {"electron_frohlich_coupling": 4.9, "electron_polaron_binding_meV": 327, "electron_polaron_mass_m_e": null, "hole_frohlich_coupling": null, "hole_polaron_binding_meV": null, "hole_polaron_mass_m_e": null, "mean_longitudinal_polar_phonon_meV": 62}, "structure": {"cell": {"a": 4.864, "c": 9.17}, "sites": [["Mg", "2c", "1/3", "2/3", 0.25], ["Pd", "2b", 0, 0, 0], ["F", "12i", 0.0121, 0.3259, 0.1217]], "relaxed_in": "r²SCAN", "starting_structure": "a calculated one from the Alexandria database"}, "ground_state": {"method": "r²SCAN", "program": "dft", "energy_above_hull_meV_per_atom": 8, "magnetic_order": "none"}, "notes_on_the_results": {"notes": ["ε∞ is 2.79 and ε₀ is 5.13, and 1/ε∞ − 1/ε₀, as a mean over directions, is 0.163. The longitudinal polar modes that screen most lie between 34 and 83 meV.", "Electrons, at M: the conductivity mass is 3.6, and α uses ⟨√m⟩² = 4.0. Summed over the polar modes, α is 4.90, and with a mean phonon of 62 meV the length √(ħ/2mω) is 3.9 Å. The polaron is bound by 327 meV, and its mass is 23. With the band's anisotropy, the coupling adds to the polaron's mass, to first order, as α = 6.61 would in a round band. By direction and band, the masses run from about 1.4 to 27 or more, so one mass stands for them only roughly. The polaron's mass counts as no value, since at so strong a coupling it rises steeply with any error in α, and the carrier may trap itself. Many carriers would lie further from the edge than the band was followed, so the conductivity mass and the polaron's mass are rough.", "Holes, at M: the conductivity mass is 5.0, and α uses ⟨√m⟩² = 6.7. Summed over the polar modes, α is 6.32, and with a mean phonon of 62 meV the length √(ħ/2mω) is 3.0 Å. The polaron is bound by 441 meV, and its mass is 140. With the band's anisotropy, the coupling adds to the polaron's mass, to first order, as α = 9.40 would in a round band. By direction and band, the masses run from about 2.2 to 100 or more, so one mass stands for them only roughly. The polaron's binding and mass are unsure, since so strongly coupled a carrier may well trap itself and hop, which a large polaron's model doesn't describe. Many carriers would lie further from the edge than the band was followed, so the conductivity mass and the polaron's mass are rough. None of these numbers for the holes counts as a value, since in r²SCAN another valley at a point near k = (0.67, −0.33, 0.07), or a flat stretch of the band, lies within 0.05 eV of their edge, and the model leaves that out.", "Each band within 0.12 eV of an edge is calculated out to 0.4 Å⁻¹ from it, and interpolated smoothly between the calculated directions. The conductivity mass is from the carriers' mean squared speed in those bands, by Boltzmann's weights. Their kT is set to two fifths of the phonons' energy, so that a parabolic band's current would be carried at that energy.", "For the coupling and the range of masses, a band is taken as a parabola in each direction, which understates α and the polaron's mass where it flattens further out. Where it doesn't reach the phonons' energy, the parabola is fitted where it comes nearest to that, and is rough. In the coupling, a split-off band counts by its Boltzmann factor at 300 K, or is left out if it's over 0.04 eV away and flat in some direction. A polaron's mass is the conductivity mass times the factor that Feynman's whole solution gives for the ellipsoid that best fits its band.", "The remaining notes are on the crystal's structure and ground state.", "The crystal lies 8 meV per atom above another structure of this formula, a measured one (COD 1537398) in space group R-3."]}, "run_times": {"this_property": ["r²SCAN DFPT Γ-point phonons, permittivity and Born charges with their ground state (16 atoms, 108 k-points, further k-points of its own for the field's response): 49 s on 16 vCPUs (Intel Xeon).", "r²SCAN single point with band energies (16 atoms, 75 k-points, bands at 98 k-points): 9 s on 16 vCPUs (Intel Xeon).", "r²SCAN single point with band energies, 5 runs (16 atoms, 75 k-points): from 8 s (bands at 4 k-points) to 10 s (bands at 15 k-points) on 4 vCPUs (Intel Xeon), summing to 45 s.", "Together these used 18 vCPU-minutes."]}}